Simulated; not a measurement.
{"formula": "LaSe2", "space_group": "P2_1/c", "property": "point defect", "of": {"defect": "Sb on Se's site", "site": ["Se", "4e", 0.4978, 0.6762, 0.384]}, "method": {"name": "DD-RSH-CAM supercell at one k-point, with the atoms held where r²SCAN+rVV10 left them after a search in PBEsol, and corrected for its size", "program": "VASP 6.6.1, with our DFT code for the band gap and the permittivities, our DFT code for the step to the valence-band top, and pydefect 0.10.1 for the correction", "known_error": "Four deep acceptors' levels were 0.4 to 1.2 eV deeper than measured. Any check of this hybrid's levels against measurement, here or in the notes, used r²SCAN's step from the supercell's highest filled level to the valence-band top. None was repeated with the hybrid's own step, which is used here. That step is calculated in our DFT code, and is taken to be the same in VASP."}, "notes": ["Charges from +1 to −1 were calculated, in a supercell of 48 atoms whose images lie 12.0 Å apart. There, at one mean-value k-point, away from Γ, VASP relaxed seven defect structures with PBEsol, and then, with r²SCAN+rVV10, the best at each charge that the defect held. A relaxation stops, often at its first step in the second functional, once it is predicted to gain under 4 meV more in the first or 8 meV in the second, and that gain is counted. One that runs out of steps may have up to 50 meV left. The size correction (after Kumagai and Oba) uses a static permittivity of 17 to 41 by axis. Of two sites it is on the one that is lowest at a charge of −1, by 2.20 eV in PBEsol. Its other charges were started only there, and on another site its levels may differ.", "Only the nearest neighbours are listed, so longer bonds may be left out."], "caution": "Some of these results are doubtful; see the notes after them.", "structure": {"cell": {"a": 8.585, "b": 4.262, "c": 8.516, "beta": 90.16}, "sites": [["La", "4e", 0.2236, 0.2211, 0.3727], ["Se", "4e", 0.1344, 0.7418, 0.1253], ["Se", "4e", 0.4978, 0.6762, 0.384]], "relaxed_in": "r²SCAN+rVV10", "starting_structure": "a calculated one from the Materials Project"}, "values": {"host_band_gap_eV": 0.58, "stable_charges": [0, -1], "transition_levels": [{"charges": "0/-1", "above_valence_band_eV": null, "below_conduction_band_eV": null}]}, "ground_state": {"method": "r²SCAN+rVV10", "program": "our DFT code", "energy_above_hull_meV_per_atom": 0, "magnetic_order": "none"}, "notes_on_the_results": {"notes": ["VASP then ran DD-RSH-CAM on three of the defect's structures and on the perfect cell, with the atoms held. Those are the states that were stable in r²SCAN or might become so, and the hybrid hasn't tested any other charge. The valence-band top is the perfect cell's highest level, moved by DD-RSH-CAM's own step from its k-point to the true top, and the gap of 0.6 eV is DD-RSH-CAM's by our DFT code. The step from the perfect cell's highest filled level to the valence-band top is 0.47 eV, by two DD-RSH-CAM runs in our DFT code on r²SCAN+rVV10's structures: the perfect supercell at its one k-point, and the crystal's own cell on a k-mesh. Having only one k-point shifts that level, usually downwards through the exact exchange, and counting the step from it cancels that error. DD-RSH-CAM's share of exact exchange falls from 100% at short range to 9% at long range, which is the inverse of the crystal's electronic permittivity, and is half way between at 0.4 Å.", "A carrier is widely spread in the hybrid. In so small a cell its exchange with itself and the size correction then make its level too deep, so that isn't settled. In our tests such acceptors came out 0.15 to 0.35 eV deeper than measured.", "As the Fermi level rises through the gap, the defect's charge goes from 0 to −1. (0/−1) isn't settled, and came out 0.05 eV above the valence-band top and 0.53 eV below the conduction-band bottom. No positive state was found to be stable in the gap (though the crossing (+1/0) lies only 0.24 eV inside the valence band).", "Counting from the valence-band top, the study from r²SCAN+rVV10's energies, in HSE06's gap of 0.7 eV, has (0/−1) not settled.", "At a charge of −1, it has 4 Se at 2.70 to 2.96 Å and 1 La at 3.25 Å, where Se had 2 Se at 2.48 to 3.12 Å and 1 La at 3.05 Å. At a charge of 0, with one unpaired electron and 56% of the atoms' spin on three Se, it has 4 Se at 2.69 to 2.96 Å and 1 La at 3.27 Å, where Se had 2 Se at 2.48 to 3.12 Å and 1 La at 3.05 Å.", "At a charge of 0 a carrier has a wide orbital, which in so small a cell gains up to 0.16 eV too much by exchange with itself, so it may be bound that much less. At a charge of 0 the structure wasn't relaxed in the hybrid, and may spread the hole too far in so polar a crystal, so its level may be deeper.", "Much of the conduction-band bottom lies on La, whose 4f levels r²SCAN+rVV10 misplaces, so the defect's levels are less sure than usual.", "The remaining notes are on the crystal's structure and ground state.", "In r²SCAN+rVV10, a gap as narrow as this crystal's is often half the real one, or less."]}, "run_times": {"this_property": ["Our DFT code, r²SCAN DFPT permittivity and Born charges with their ground state (12 atoms, 72 k-points, 270-point k-mesh for the density and further k-points of its own for the field's response): 2.6 min on 16 vCPUs (AMD EPYC).", "Our DFT code, RPA@r²SCAN dielectric matrix at one q-point with its ground state (12 atoms, 2 k-points, 1,300 empty bands, 150 eV screening cutoff): 32 s on 16 vCPUs (AMD EPYC).", "Our DFT code, DD-RSH-CAM single point (12 atoms, 72 k-points): 4.7 min on 16 vCPUs (AMD EPYC).", "Our DFT code, DD-RSH-CAM's screened stand-in single point with band energies (12 atoms, 72 k-points, bands at 2 k-points): 6.8 min on 16 vCPUs (AMD EPYC).", "Our DFT code, r²SCAN single point, 2 runs (12 atoms): 10 s (36 k-points) and 18 s (108 k-points) on 4 vCPUs (AMD EPYC).", "Our DFT code, r²SCAN single point with band energies (12 atoms, 72 k-points, bands at 147 k-points): 20 s on 16 vCPUs (AMD EPYC).", "Our DFT code, r²SCAN single point with band energies, 3 runs (12 atoms, 72 k-points): from 13 s (bands at 4 k-points) to 19 s (bands at 31 k-points) on 4 vCPUs (AMD EPYC), summing to 49 s.", "Our DFT code, HSE06 single point with band energies (12 atoms, 72 k-points, bands at 2 k-points): 6.6 min on 16 vCPUs (AMD EPYC).", "Our DFT code, r²SCAN DFPT Γ-point phonons, permittivity and Born charges with their ground state (12 atoms, 72 k-points, 270-point k-mesh for the density and further k-points of its own for the field's response): 4.4 min on 16 vCPUs (AMD EPYC).", "pydefect, finite-size charge corrections, 25 runs: 2 to 3 s each on 4 vCPUs, summing to 52 s.", "Our DFT code, DD-RSH-CAM single point of the perfect supercell for the step to the valence-band top (48 atoms, 1 k-point): 53 s on 16 vCPUs (Intel Xeon).", "Our DFT code, DD-RSH-CAM single point with band edges for the step to the valence-band top (12 atoms, 54 k-points): 54 s on 16 vCPUs (Intel Xeon).", "Its runs, timed or not, include those on the perfect crystal, and the semilocal search for the defect's structures."]}}